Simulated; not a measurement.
{"material": "amorphous SiO₂/largely crystalline HfO₂ with an oxide layer of Tl, at 10.9×10¹⁴ cations/cm²", "family": "thinner and thicker dipole layers between amorphous silica and largely crystalline hafnia", "design": {"dopant": "Tl", "codopant": null, "share": 50, "cations": 12}, "added_cations_1e14_per_cm2": {"Tl": 10.88}, "method": "Learned potentials made this structure. NEP89 quenched the two films, and PET-MAD relaxed them, and then, with every mass set to 25 u, melted the middle of the stack at 5000 K, held it at 3200 K for 4.5 ps, cooled it to 1400 K in 9 ps and then to 100 K, and relaxed it. r²SCAN at 500 eV (PAW, Γ point, dipole correction) then relaxed it for up to 12 steps, towards 0.12 eV/Å. Atoms tagged 0 stayed where the potentials put them, and those tagged 2 moved as one body. The undoped stacks' and crystalline oxides' values were calculated beforehand in the DFT code, with the same PAW files. A threshold shift is the vacuum step of a blank, which is the same stack with a layer of HfO₂, less this stack's. The blank's layer has as many cations as this one. What HSE06 adds to the blank is taken from a blank with eight. No cell was tested for whether bonds still join the silica to the hafnia.", "check_against_measurements": "At this dose the method failed its check. With La, Al and Y, mean shifts from the blank were 0.37 V off, where predicting no shift gives 0.29, though the three came out in the measured order. From the stack with no layer, which wasn't the check's zero, they were 0.20 V off. The measured values were interpolated or scaled from other doses, and the other elements and quantities are unchecked at this one. No measured shift was compared for Tl.", "limits": "There is no silicon channel, gate metal or fixed charge, and the layer was put at the interface by hand. The potentials have no explicit long-range electrostatics. PET-MAD's energies favour large dipoles more than r²SCAN's do, so it probably exaggerates differences between layers. The slab's free faces can set its gap. The melt's height is fixed by an assumed volume for each oxide, which the added thickness mostly repeats.", "note": "This is one small glass. Its step scatters from glass to glass by 0.6 to 1.2 V, depending on the layer, so only the mean of many is a prediction. A state's shares are as the DFT code divides it among the atoms, and another division would give other shares.", "zero_of_the_shifts": "The blank only adds HfO₂ to HfO₂, which should shift nothing, yet its vacuum step lies 0.41 ± 0.05 V from that of the stack with no layer, for an unknown cause. So the zero of these shifts is unsure by about that much, and those from the blank were mostly more negative than the measured ones.", "threshold_shift_of_all_cells_V": {"mean": -1.462, "standard_error": 0.076, "cells": 119, "mean_from_the_stack_with_no_layer": -1.042}, "r2SCAN": {"vacuum_step_hafnia_less_silica_eV": -0.683, "slab_gap_eV": 2.958, "highest_filled_state_shares": {"O": 0.57, "Si": 0.01, "Hf": 0.03, "Tl": 0.39}, "lowest_empty_state_shares": {"O": 0.32, "Si": 0.04, "Hf": 0.02, "Tl": 0.62}, "threshold_shift_V": -1.293, "largest_force_left_eV_per_angstrom": 0.106, "dopants": {"Tl": {"effective_coordination_number": 3.03, "oxygen_bond_angstrom": 2.58, "share_of_its_oxygens_on_Si": 0.5, "share_of_its_oxygens_on_Hf": 0.64}}, "Si_O_Si_bridges": 42, "oxygens_on_one_Si": 12, "O_O_bonds": 0}, "structure_from_the_learned_potentials": {"cell_angstrom": [10.5, 10.5, 30.0], "elements": "O O Si O Si O O O O O Si Si O O O O O O O Si O O Si O O O O O Si O O O O Si O Si O Si O O Si O O O Si O O O Si O Si Si Si Si Si O O O O O O O O O Si Si Si Si O Si O Si Hf O O O Hf Hf O O O O O O Hf Hf O O O O O O O O O O O O O O O Hf Hf O O Hf Hf O O Hf Hf O O O Hf O O Hf Hf Hf O Hf O O O O O Hf O O Hf Hf O Hf O O O O Hf Hf O O Hf Hf Tl Tl Tl Tl Tl O O O O Tl O Tl Tl Tl Tl Tl Tl O", "tags": "000100110111100000111011001101010000010101100100101111111100111110000000112212212121222121111221222222112111122221221122112121122211211112121112111111111111111111", "positions_angstrom": [[3.497, 2.172, 6.11], [4.709, 10.22, 8.437], [0.591, 2.062, 8.472], [7.432, 2.6, 9.085], [2.102, 1.363, 6.12], [1.678, 7.81, 5.012], [0.745, 2.58, 10.009], [3.694, 2.286, 12.505], [9.574, 1.588, 8.128], [8.304, 0.72, 10.551], [6.048, 3.39, 8.982], [8.024, 9.332, 14.362], [4.983, 0.596, 10.978], [1.025, 2.388, 5.455], [9.637, 4.157, 6.203], [4.038, 8.484, 5.664], [7.383, 0.137, 8.079], [5.687, 0.768, 6.27], [4.619, 6.26, 10.396], [4.16, 4.776, 10.755], [9.142, 8.176, 14.29], [10.448, 8.305, 8.745], [4.06, 10.256, 9.94], [8.784, 6.876, 10.438], [1.365, 6.654, 7.393], [8.922, 6.267, 7.824], [3.903, 8.404, 14.615], [2.288, 7.576, 9.656], [2.509, 8.99, 5.77], [9.386, 5.274, 18.912], [2.26, 10.498, 5.245], [2.53, 0.054, 10.045], [4.19, 7.248, 8.041], [8.236, 1.189, 8.947], [9.948, 6.637, 5.477], [6.011, 10.142, 7.411], [7.526, 5.428, 5.783], [3.907, 7.452, 9.611], [5.747, 3.474, 6.185], [2.41, 3.641, 14.393], [4.978, 2.168, 6.724], [5.407, 3.808, 10.401], [0.277, 5.381, 9.806], [4.911, 2.234, 8.368], [9.001, 5.64, 6.332], [4.474, 8.718, 10.402], [5.216, 6.1, 6.145], [1.629, 1.094, 7.668], [1.259, 4.149, 10.317], [0.963, 3.523, 7.832], [5.084, 9.464, 14.71], [9.735, 6.676, 9.204], [4.972, 1.258, 12.446], [2.813, 3.648, 12.871], [9.508, 6.928, 18.623], [2.83, 4.395, 9.887], [5.433, 9.9, 16.248], [1.441, 3.987, 11.963], [6.573, 4.87, 8.238], [2.074, 9.091, 7.323], [8.279, 10.476, 13.192], [4.76, 0.268, 13.732], [9.09, 2.433, 12.504], [6.518, 1.808, 12.495], [8.066, 1.285, 12.16], [6.244, 4.941, 6.631], [4.938, 7.596, 6.673], [1.471, 7.997, 8.318], [6.199, 8.6, 6.945], [1.042, 6.544, 5.794], [1.518, 5.007, 5.51], [0.704, 3.779, 6.23], [7.874, 3.913, 18.402], [4.539, 0.294, 21.297], [6.282, 6.61, 23.173], [9.782, 4.087, 22.983], [5.78, 3.894, 20.893], [8.031, 5.494, 23.465], [8.027, 9.373, 24.919], [7.942, 10.416, 21.279], [6.282, 4.085, 22.981], [8.951, 2.787, 20.383], [2.781, 6.609, 23.174], [1.177, 7.538, 15.211], [4.531, 5.495, 23.465], [1.03, 0.247, 23.451], [8.034, 6.934, 24.985], [6.625, 2.589, 19.42], [9.78, 1.366, 23.165], [8.456, 7.538, 17.464], [1.057, 5.731, 21.342], [6.494, 8.8, 14.118], [4.472, 8.086, 20.785], [4.529, 9.374, 24.922], [4.531, 6.934, 24.988], [1.017, 0.351, 21.402], [6.278, 9.338, 22.969], [4.529, 4.12, 24.934], [9.781, 6.612, 23.163], [4.529, 1.679, 24.979], [9.782, 9.34, 22.967], [6.282, 8.084, 24.555], [10.169, 8.304, 16.128], [4.651, 5.523, 21.281], [2.781, 9.335, 22.968], [5.249, 6.723, 19.372], [9.89, 4.422, 20.935], [2.08, 1.139, 18.888], [4.125, 2.9, 20.508], [1.03, 5.495, 23.464], [9.782, 8.082, 24.55], [1.032, 4.121, 24.936], [1.03, 1.678, 24.982], [0.765, 2.372, 16.382], [2.781, 8.084, 24.556], [2.78, 1.361, 23.163], [0.478, 10.046, 16.68], [0.349, 1.152, 17.823], [9.781, 2.828, 24.563], [6.281, 2.827, 24.561], [1.104, 3.162, 20.551], [10.216, 9.315, 20.831], [8.03, 4.12, 24.937], [7.379, 4.172, 16.602], [2.779, 4.085, 22.98], [3.212, 6.445, 19.166], [9.388, 7.673, 20.031], [4.529, 0.245, 23.449], [1.026, 6.933, 24.985], [6.28, 1.362, 23.167], [8.11, 1.142, 19.643], [2.436, 1.765, 20.779], [8.03, 1.678, 24.983], [2.624, 7.045, 20.973], [5.47, 7.374, 17.438], [8.038, 5.108, 21.401], [9.741, 10.45, 19.236], [1.03, 9.373, 24.921], [6.781, 8.893, 17.528], [8.031, 0.248, 23.45], [6.709, 8.097, 19.539], [6.288, 5.026, 19.214], [5.951, 9.5, 20.867], [2.781, 2.827, 24.559], [8.186, 2.169, 15.335], [2.647, 8.953, 18.025], [7.179, 8.477, 11.119], [0.325, 4.445, 15.243], [1.619, 1.091, 14.55], [1.449, 8.452, 20.397], [6.527, 10.457, 18.881], [8.142, 9.719, 15.971], [3.863, 4.802, 12.349], [3.192, 6.426, 15.899], [0.36, 7.196, 17.774], [2.091, 8.033, 13.078], [4.746, 1.631, 17.791], [8.826, 4.904, 12.285], [2.225, 4.256, 18.464], [6.425, 5.9, 15.262], [0.593, 10.253, 11.219], [8.899, 2.08, 17.905]]}, "structure_after_r2SCAN": {"cell_angstrom": [10.5, 10.5, 30.0], "elements": "O O Si O Si O O O O O Si Si O O O O O O O Si O O Si O O O O O Si O O O O Si O Si O Si O O Si O O O Si O O O Si O Si Si Si Si Si O O O O O O O O O Si Si Si Si O Si O Si Hf O O O Hf Hf O O O O O O Hf Hf O O O O O O O O O O O O O O O Hf Hf O O Hf Hf O O Hf Hf O O O Hf O O Hf Hf Hf O Hf O O O O O Hf O O Hf Hf O Hf O O O O Hf Hf O O Hf Hf Tl Tl Tl Tl Tl O O O O Tl O Tl Tl Tl Tl Tl Tl O", "tags": "000100110111100000111011001101010000010101100100101111111100111110000000112212212121222121111221222222112111122221221122112121122211211112121112111111111111111111", "positions_angstrom": [[3.497, 2.172, 6.11], [4.709, 10.22, 8.437], [0.591, 2.062, 8.472], [7.424, 2.603, 9.081], [2.102, 1.363, 6.12], [1.678, 7.81, 5.012], [0.751, 2.602, 10.0], [3.671, 2.424, 12.332], [9.574, 1.588, 8.128], [8.318, 0.746, 10.532], [6.036, 3.392, 8.976], [7.87, 9.508, 14.279], [4.976, 0.674, 10.879], [1.025, 2.388, 5.455], [9.637, 4.157, 6.203], [4.038, 8.484, 5.664], [7.383, 0.137, 8.079], [5.687, 0.768, 6.27], [4.658, 6.287, 10.369], [4.14, 4.82, 10.732], [8.945, 8.314, 14.209], [10.448, 8.305, 8.745], [4.038, 10.278, 9.921], [8.766, 6.919, 10.421], [1.365, 6.654, 7.393], [8.922, 6.267, 7.824], [3.743, 8.607, 14.412], [2.293, 7.581, 9.649], [2.509, 8.99, 5.77], [9.125, 5.59, 18.708], [2.26, 10.498, 5.245], [2.506, 0.063, 10.025], [4.19, 7.248, 8.041], [8.236, 1.189, 8.947], [9.948, 6.637, 5.477], [6.011, 10.142, 7.411], [7.526, 5.428, 5.783], [3.91, 7.473, 9.61], [5.747, 3.474, 6.185], [2.359, 3.691, 14.337], [4.978, 2.168, 6.724], [5.385, 3.837, 10.382], [0.252, 5.403, 9.767], [4.911, 2.234, 8.368], [9.001, 5.64, 6.332], [4.452, 8.749, 10.405], [5.216, 6.1, 6.145], [1.629, 1.094, 7.668], [1.237, 4.186, 10.293], [0.963, 3.523, 7.832], [4.928, 9.656, 14.556], [9.729, 6.692, 9.201], [4.949, 1.41, 12.306], [2.787, 3.729, 12.826], [9.246, 7.233, 18.45], [2.811, 4.452, 9.86], [5.233, 10.134, 16.077], [1.412, 4.064, 11.931], [6.573, 4.87, 8.238], [2.074, 9.091, 7.323], [8.194, 10.608, 13.1], [4.706, 0.466, 13.592], [9.072, 2.548, 12.418], [6.493, 1.975, 12.323], [8.04, 1.405, 12.088], [6.244, 4.941, 6.631], [4.938, 7.596, 6.673], [1.471, 7.997, 8.318], [6.199, 8.6, 6.945], [1.042, 6.544, 5.794], [1.518, 5.007, 5.51], [0.704, 3.779, 6.23], [7.618, 4.235, 18.218], [4.243, 0.624, 21.026], [5.976, 6.957, 22.907], [9.476, 4.434, 22.717], [5.486, 4.227, 20.645], [7.726, 5.841, 23.199], [7.722, 9.721, 24.653], [7.675, 10.755, 21.03], [5.976, 4.432, 22.715], [8.773, 3.12, 19.97], [2.476, 6.956, 22.909], [1.05, 7.705, 15.107], [4.225, 5.842, 23.199], [0.724, 0.594, 23.185], [7.729, 7.282, 24.719], [6.367, 2.898, 19.25], [9.475, 1.713, 22.899], [8.231, 7.806, 17.272], [0.741, 6.105, 21.074], [6.35, 8.969, 14.014], [4.169, 8.419, 20.517], [4.223, 9.722, 24.657], [4.226, 7.281, 24.722], [0.707, 0.715, 21.125], [5.973, 9.685, 22.704], [4.224, 4.468, 24.668], [9.476, 6.959, 22.897], [4.224, 2.026, 24.714], [9.476, 9.688, 22.702], [5.976, 8.431, 24.29], [10.044, 8.494, 15.976], [4.362, 5.86, 21.021], [2.476, 9.682, 22.703], [4.959, 7.02, 19.129], [9.611, 4.747, 20.689], [1.704, 1.583, 18.57], [3.835, 3.218, 20.215], [0.725, 5.842, 23.198], [9.476, 8.429, 24.284], [0.726, 4.468, 24.67], [0.725, 2.025, 24.716], [0.204, 2.546, 15.919], [2.476, 8.431, 24.29], [2.475, 1.708, 22.898], [0.33, 10.268, 16.459], [-0.007, 1.429, 17.495], [9.476, 3.175, 24.297], [5.975, 3.174, 24.296], [0.85, 3.562, 20.359], [9.93, 9.666, 20.577], [7.724, 4.468, 24.672], [7.244, 4.537, 16.391], [2.474, 4.432, 22.714], [2.916, 6.762, 18.902], [9.1, 7.989, 19.846], [4.224, 0.592, 23.183], [0.721, 7.28, 24.719], [5.975, 1.709, 22.901], [7.825, 1.444, 19.376], [2.125, 2.137, 20.494], [7.725, 2.026, 24.718], [2.329, 7.393, 20.706], [5.261, 7.63, 17.198], [7.701, 5.356, 21.118], [9.442, 10.731, 18.933], [0.724, 9.72, 24.656], [6.559, 9.161, 17.346], [7.725, 0.595, 23.184], [6.425, 8.386, 19.329], [5.979, 5.312, 18.936], [5.649, 9.831, 20.608], [2.475, 3.174, 24.293], [7.692, 2.368, 15.216], [2.47, 9.409, 17.815], [7.174, 8.552, 11.074], [0.118, 4.62, 14.722], [1.151, 1.268, 14.206], [1.165, 8.812, 20.134], [6.246, 10.76, 18.661], [7.974, 9.989, 15.843], [3.828, 4.907, 12.324], [3.141, 6.638, 15.794], [0.143, 7.455, 17.658], [1.964, 7.959, 12.959], [4.454, 2.066, 17.651], [8.26, 4.899, 12.05], [1.612, 4.78, 18.143], [6.294, 6.12, 14.966], [0.544, 10.179, 11.142], [8.526, 2.324, 17.601]]}, "run_times": ["melt and quench of 2 cells with the learned potential PET-MAD, 64 runs (162 atoms): 2,665 to 5,609 s each on 4 vCPUs (AMD EPYC, Intel Xeon).", "r²SCAN relaxation, 119 runs (162 atoms): 107 to 829 s each on 16 vCPUs (AMD EPYC, Intel Xeon).", "HSE06 single point, 4 runs (162 atoms): 426 to 900 s each on 16 vCPUs (AMD EPYC, Intel Xeon)."]}